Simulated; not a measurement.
{"formula": "CuAlTeS", "space_group": "Cc", "property": "point defect", "of": {"defect": "Te on S's site"}, "method": {"name": "HSE06 supercell at one k-point, with the atoms held where r²SCAN left them after a search in PBEsol, and corrected for its size", "program": "VASP 6.6.1, with our DFT code for the band gap and the permittivities, and pydefect 0.10.1 for the correction"}, "notes": ["Charges from +2 to −2 were calculated, in a supercell of 48 atoms whose images lie 10.5 Å apart. There, at one mean-value k-point, away from Γ, VASP relaxed 16 defect structures with PBEsol, and then, with r²SCAN, the best at each charge that the defect held. A relaxation stops, often at its first step in the second functional, once it is predicted to gain under 4 meV more in the first or 8 meV in the second, and that gain is counted. One that runs out of steps may have up to 50 meV left. The size correction (after Kumagai and Oba) uses a static permittivity of 9.3 to 9.8 by axis.", "An electron that might trap itself beside it wasn't sought. Only the nearest neighbours are listed, so longer bonds may be left out.", "The remaining notes are on the crystal's structure and ground state.", "r²SCAN puts Cu's and Ag's filled d levels too high, so such a compound's gap is typically 0.6 to 1.1 eV too narrow, and can close."], "caution": "Some of these results are doubtful; see the notes after them.", "structure": {"cell": {"a": 8.003, "b": 8.001, "c": 6.83, "beta": 124.73}, "sites": [["Cu", "4a", 0, 0.1511, 0], ["Al", "4a", 0.0449, 0.3941, 0.4986], ["Te", "4a", 0.148, 0.121, 0.7497], ["S", "4a", 0.15, 0.3788, 0.249]], "relaxed_in": "r²SCAN", "starting_structure": "a calculated one from the Open Quantum Materials Database"}, "values": {"host_band_gap_eV": 2.48, "stable_charges": [0], "transition_levels": []}, "ground_state": {"method": "r²SCAN", "program": "our DFT code", "energy_above_hull_meV_per_atom": 45, "magnetic_order": "none"}, "notes_on_the_results": {"notes": ["VASP then ran HSE06 on four of the defect's structures and on the perfect cell, with the atoms held. Those are the states that were stable in r²SCAN or might become so, and the hybrid hasn't tested any other charge. The valence-band top is the perfect cell's highest level, moved by r²SCAN's step from its k-point to the true top, and the gap of 2.5 eV is HSE06's by our DFT code. These values leave out spin–orbit coupling, which narrows the ground state's gap by 0.02 eV.", "The defect is neutral at every Fermi level, with no level found in the gap. No positive state was found to be stable in the gap (though the crossing (+1/0) lies only 0.13 eV inside the valence band). No negative state was found to be stable in the gap (though the crossing (0/−2) lies only 0.02 eV inside the conduction band).", "Counting from the valence-band top, the study from r²SCAN's energies, in the same gap, has (0/−2) at 2.43 eV.", "At a charge of 0, it has 2 Cu at 2.55 Å and 2 Al at 2.58 Å, where S had 2 Al at 2.30 Å and 2 Cu at 2.31 Å.", "HSE06 often makes so wide a gap too narrow, by a few tenths of an eV or, in the widest, by over 2 eV, so levels may lie further from one edge or both than is given, and one just inside the true gap may be missed."], "on_the_method": {"known_error": "This sort of defect wasn't checked systematically, but donors' levels deeper than 0.1 eV were 0.3 eV from measured ones on average, and anion vacancies' 0.5 eV."}}, "run_times": {"this_property": ["Our DFT code, r²SCAN single point (8 atoms, 60 k-points): 6 s on 4 vCPUs (AMD EPYC 9R45).", "Our DFT code, HSE06 single point with band energies (8 atoms, 60 k-points, bands at 2 k-points): 96 s on 16 vCPUs (Intel Xeon).", "Our DFT code, r²SCAN single point with band energies (8 atoms, 5×5×5 k-mesh, bands at 4 k-points): 8 s on 4 vCPUs (AMD EPYC 9R45).", "Our DFT code, r²SCAN DFPT Γ-point phonons, permittivity and Born charges with their ground state (8 atoms, 80 k-points, 288-point k-mesh for the density and further k-points of its own for the field's response): 86 s on 16 vCPUs (AMD EPYC).", "pydefect, finite-size charge corrections, 20 runs: 2 to 3 s each on 4 vCPUs (AMD EPYC), summing to 45 s.", "Its runs, timed or not, include those on the perfect crystal, and the semilocal search for the defect's structures."]}}